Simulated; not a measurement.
{"formula": "CuZnGe2O6", "space_group": "C2/c", "property": "electric field gradients and quadrupole couplings", "method": {"name": "r²SCAN+U (U = 3 eV on Cu)", "program": "dft", "known_error": "In our tests on 74 crystals, none a known magnet or with a U, 83 quadrupole couplings lay typically 10% from the measured ones, but small ones can be far off, and in four salts with nearly degenerate d orbitals Fe's Mössbauer splittings were mostly 1.6 to 3 times too large."}, "notes": ["The gradients are for atoms at rest. Vzz is the tensor's principal value of largest size. A coupling is the size of eQVzz/h, for the isotope's tabulated quadrupole moment Q (Stone, IAEA, INDC(NDS)-0833, 2021). A site's number counts its element's sites in the structure's order.", "The gradients are those of the magnetic state, whose order, uneven filling of the orbitals or slight distortion can give a site a gradient or an asymmetry that the structure's symmetry forbids. Where it makes a site's atoms differ, the largest is given. An NQR line leaves out the hyperfine field of that order, which would split it.", "The remaining notes are on the crystal's structure and ground state.", "In our tests on ten oxides and oxychlorides of divalent Cu, the gap in r²SCAN with a U missed measured ones by 0.4 eV on average, and was from 1.0 too narrow to 0.4 too wide.", "r²SCAN+U can choose the wrong magnetic order, or give one to a crystal that really has none."], "caution": "Some of these results are doubtful; see the notes after them.", "structure": {"cell": {"a": 9.838, "b": 9.288, "c": 5.144, "beta": 105.68}, "sites": [["Cu", "4e", 0, 0.0953, 0.25], ["Zn", "4e", 0, 0.7395, 0.25], ["Ge", "8f", 0.2009, 0.408, 0.2847], ["O", "8f", 0.1135, 0.0922, 0.6214], ["O", "8f", 0.1192, 0.2585, 0.1156], ["O", "8f", 0.1438, 0.4362, 0.5809]], "relaxed_in": "r²SCAN+U (U = 3 eV on Cu)", "starting_structure": "a calculated one from the Alexandria database"}, "values": {"sites": {"Cu": {"Vzz_1e21_V_per_m2": 23.2, "asymmetry": 0.1, "Vzz_axis": "towards a neighbouring O", "isotope": "63Cu", "quadrupole_coupling_size_MHz": 124, "highest_NQR_line_MHz": 61.9}, "Zn": {"Vzz_1e21_V_per_m2": -10.5, "asymmetry": 0.17, "isotope": "67Zn", "quadrupole_coupling_size_MHz": 30.9, "highest_NQR_line_MHz": 9.22}, "Ge": {"Vzz_1e21_V_per_m2": -7.97, "asymmetry": 0.39, "isotope": "73Ge", "quadrupole_coupling_size_MHz": 37.8, "highest_NQR_line_MHz": 6.22}, "O1": {"Vzz_1e21_V_per_m2": 8.63, "asymmetry": 0.33, "isotope": "17O", "quadrupole_coupling_size_MHz": 5.34, "highest_NQR_line_MHz": 1.57}, "O2": {"Vzz_1e21_V_per_m2": 10.5, "asymmetry": 0.76, "isotope": "17O", "quadrupole_coupling_size_MHz": 6.49, "highest_NQR_line_MHz": 1.79}, "O3": {"Vzz_1e21_V_per_m2": -10.8, "asymmetry": 0.87, "isotope": "17O", "quadrupole_coupling_size_MHz": 6.7, "highest_NQR_line_MHz": 1.81}}}, "ground_state": {"method": "r²SCAN+U", "program": "dft", "energy_above_hull_meV_per_atom": 47, "magnetic_order": "antiferromagnetic"}, "notes_on_the_results": {"notes": ["By Löwdin's projections, Cu's d orbitals hold 9.22 electrons, and dxy + dx²−y² − (dxz + dyz)/2 − dz² is +0.73, with z along the axis of Vzz. These counts move charge from anions to cations, so they compare only between sites with like neighbours, and to about 0.03 electron. A positive imbalance makes Vzz more positive, but uneven p orbitals, which aren't counted, often outweigh it.", "Where the asymmetry is near 1, Vzz's sign and axis say little.", "The remaining notes are on the crystal's structure and ground state.", "The electrons with a U may settle in several states, and this is the lowest that a search found in this cell."]}, "run_times": {"this_property": ["r²SCAN+U single point with electric field gradients (20 atoms, 168 k-points, spin-polarised): 28 s on 16 vCPUs (AMD EPYC).", "r²SCAN+U single point (20 atoms, 168 k-points, spin-polarised): 55 s on 16 vCPUs (AMD EPYC).", "Together these used 22 vCPU-minutes."]}}